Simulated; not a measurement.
{"formula": "KCuF3", "space_group": "I4/mcm", "property": "dielectric response", "method": {"name": "r²SCAN finite displacements for the vibrations and the Born charges, by forces and Berry phases, and HSE06 perturbation theory for the electronic permittivity, at 0 K, in its magnetic order", "program": "dft", "known_error": "In our tests of this method on magnetic insulators in which HSE06 gave a value, most of them with a U, the electronic permittivity was typically 5% from the measured one (12 crystals, whose mean errors reached 10%), and the static one typically 7% (15, many measured at room temperature, whose mean errors reached 21%)."}, "notes": ["Perturbation theory here doesn't take r²SCAN with spin, so the electronic permittivity is HSE06's, on the same structure.", "The indices and the reflectance, at normal incidence, hold well below the gap and above the vibrations, and the polarisability is by Clausius and Mossotti's relation. A single permittivity is a mean over directions, and the single index and the reflectance follow from the mean electronic permittivity. The principal indices are listed lowest first, and the birefringence is their spread.", "Tensors have x along a and y in the plane of a and b, and a Born tensor is that of the atom at its site's listed position, with a row for each direction of the field. An element's sites are numbered in the structure's order.", "The listed frequencies are harmonic, at Γ and transverse, with each degenerate set given once. Stability away from Γ wasn't calculated.", "The remaining notes are on the crystal's structure and ground state.", "r²SCAN can choose the wrong magnetic order, or give one to a crystal that really has none."], "caution": "Some of these results are doubtful; see the notes after them.", "structure": {"cell": {"a": 5.828, "c": 7.812}, "sites": [["K", "4a", 0, 0, 0.25], ["Cu", "4d", 0, 0.5, 0], ["F", "4b", 0, 0.5, 0.25], ["F", "8h", 0.2287, 0.7287, 0]], "relaxed_in": "r²SCAN", "starting_structure": "a measured one from the Crystallography Open Database"}, "values": {"static_permittivity": 6.63, "electronic_permittivity": 2.34, "ionic_permittivity": 4.29, "refractive_index": 1.53, "principal_refractive_indices": [1.523, 1.523, 1.546], "birefringence": 0.023, "reflectance_below_the_gap": 0.044, "electronic_polarisability_Å3_per_formula_unit": 4.9, "static_permittivity_tensor": [[6.82, 0, 0], [0, 6.82, 0], [0, 0, 6.26]], "electronic_permittivity_tensor": [[2.32, 0, 0], [0, 2.32, 0], [0, 0, 2.39]], "born_charges_e": [{"site": "K", "mean": 1.2, "tensor": [[1.21, 0, 0], [0, 1.21, 0], [0, 0, 1.18]]}, {"site": "Cu", "mean": 2.11, "tensor": [[2.02, 0.42, 0], [0.42, 2.02, 0], [0, 0, 2.29]]}, {"site": "F1", "mean": -1.08, "tensor": [[-0.69, 0, 0], [0, -0.69, 0], [0, 0, -1.86]]}, {"site": "F2", "mean": -1.11, "tensor": [[-1.27, -0.44, 0], [-0.44, -1.27, 0], [0, 0, -0.81]]}], "infrared_active_frequencies_cm-1": [126, 129, 164, 199, 239, 239, 487, 492], "permittivity_that_each_adds": [1.58, 0.59, 0.02, 0.73, 0.31, 0.47, 0.23, 0.35], "other_optical_frequencies_cm-1": [56, 80, 127, 137, 185, 215, 249, 277, 292, 357, 496], "highest_polar_longitudinal_frequency_cm-1": 565}, "ground_state": {"method": "r²SCAN", "program": "dft", "energy_above_hull_meV_per_atom": 0, "magnetic_order": "antiferromagnetic"}, "notes_on_the_results": {"notes": ["Of the 4.29 that the ions add to the mean permittivity, 1.58 comes from the vibration at 126 cm⁻¹ (kinetic energy 73% K, 15% F and 12% Cu), 0.73 from that at 199 cm⁻¹ (55% Cu and 45% F) and 0.59 from that at 129 cm⁻¹ (75% K and 15% Cu). The polar vibrations' mean frequency, weighted by what each adds and taken over inverse squares, is 158 cm⁻¹.", "The lowest optical vibration's kinetic energy is 99% F, and the highest one's 100% F.", "Where the gap without exact exchange is narrow or closed, as it is here, HSE06's electronic permittivity can be far off.", "The structure's symmetry forbids piezoelectricity.", "For comparison, the crystal was relaxed again and calculated wholly in PBEsol, with a U of 7 eV on Cu. Its volume there is 1.0% larger. Its gap on the k-mesh is then 2.79 eV. That gives a mean electronic permittivity of 2.64 and a static one of 8.57, with the lowest vibration at 2i cm⁻¹. That relaxation, and any run in PBEsol with phonons or Berry phases, count in this record's times, but not in its values.", "The remaining notes are on the crystal's structure and ground state.", "Without a U, the gap in r²SCAN of a compound with moments on an open d shell can be several times too narrow."]}, "run_times": {"this_property": ["r²SCAN finite-difference Γ-point phonons with their ground state (20 atoms, 96 k-points, spin-polarised): 15 min on 16 vCPUs (Intel Xeon).", "r²SCAN single point with Berry-phase polarisation, 10 runs (20 atoms, 245 k-points, spin-polarised): 71 s to 3.6 min each on 16 vCPUs, summing to 21 min.", "HSE06 single point (20 atoms, 36 k-points, spin-polarised): 76 s on 16 vCPUs (Intel Xeon).", "HSE06 DFPT permittivity and Born charges with their ground state (20 atoms, 36 k-points, spin-polarised): 13 min on 32 vCPUs (Intel Xeon).", "PBEsol+U single point, 5 runs (20 atoms, spin-polarised): from 7 s (36 k-points, light settings) to 19 s (150 k-points) on 4 vCPUs (AMD EPYC), summing to 53 s.", "PBEsol+U search for the lowest filling of the orbitals, 2 runs (20 atoms, 8 k-points, spin-polarised, light settings): 4 to 9 s each on 4 vCPUs (AMD EPYC).", "PBEsol+U relaxation (20 atoms, 36 k-points, spin-polarised, 6 steps): 24 s on 4 vCPUs (Intel Xeon).", "PBEsol+U single point with band energies, 2 runs (20 atoms, 150 k-points, spin-polarised): 17 s (bands at 45 k-points) and 26 s (bands at 17 k-points) on 16 vCPUs (Intel Xeon).", "PBEsol+U DFPT Γ-point phonons, permittivity and Born charges with their ground state (20 atoms, 64 k-points, 64-point k-mesh for the field's response in a reduced basis, spin-polarised): 14 min on 16 vCPUs (Intel Xeon).", "Together these used 21 vCPU-hours."]}}